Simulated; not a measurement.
{"formula": "WPdAu", "space_group": "P4/nmm", "property": "Mössbauer parameters", "of": {"nucleus": "197Au"}, "method": {"name": "r²SCAN", "program": "dft", "known_error": "Those of linear gold(I) were 11 to 38% too small, and those of square-planar gold(III) up to 1.9 mm/s off, most of all where the measured one is near zero."}, "notes": ["Spin–orbit coupling is left out, which can move the gradients at and beside W and Au. In our tests it moved some heavy elements' by next to nothing, and Bi's in Bi₂Se₃ by over half."], "values": {"sites": {"Au": {"isomer_shift_mm_per_s": null, "quadrupole_splitting_mm_per_s": 0.85, "Vzz_1e21_V_per_m2": 8.0, "asymmetry": 0, "Vzz_axis": "along c"}}}, "structure": {"origin_choice": 2, "cell": {"a": 2.763, "c": 12.585}, "sites": [["W", "2c", 0.25, 0.25, 0.0863], ["Pd", "2c", 0.25, 0.25, 0.763], ["Au", "2c", 0.25, 0.25, 0.4089]], "relaxed_in": "r²SCAN", "starting_structure": "a calculated one from the Alexandria database"}, "ground_state": {"method": "r²SCAN", "program": "dft", "energy_above_hull_meV_per_atom": 60, "magnetic_order": "none"}, "notes_on_the_results": {"notes": ["The parameters are for atoms at rest. Velocities are for the γ ray of 77.3 keV. The splitting has the sign of eQVzz, for the ground level's tabulated quadrupole moment Q of +547 mb (Stone, IAEA, INDC(NDS)-0833, 2021).", "At Au the isomer shift comes out as +0.50 mm/s.", "By Löwdin's projections in the DFT code, Au's d orbitals hold 9.75 electrons, and dxy + dx²−y² − (dxz + dyz)/2 − dz² is −0.01, with z along the axis of Vzz. These counts move charge from anions to cations, so they compare only between sites with like neighbours, and to about 0.03 electron. A positive imbalance makes Vzz more positive, but uneven p orbitals, which aren't counted, often outweigh it.", "The isomer shift is against a source in Pt, from the density at the nucleus by a straight line that is fitted to the measured shifts of 12 sites. It misses those by nearly a fifth of their range, so the shift isn't given as a value."]}, "run_times": {"this_property": ["r²SCAN single point with electric field gradients (6 atoms, 4,096 k-points): 89 s on 4 vCPUs (Intel Xeon).", "r²SCAN single point with electric field gradients on a coarser k-mesh as a check (6 atoms, 1,944 k-points): 19 s on 4 vCPUs (Intel Xeon).", "r²SCAN single point (6 atoms, 900 k-points): 14 s on 4 vCPUs (AMD EPYC).", "Together these used 8.1 vCPU-minutes."]}}